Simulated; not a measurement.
{"material": "amorphous Si₀.₈Sn₀.₂O₂ on 4H-SiC", "family": "amorphous insulators on GaN and silicon carbide", "design": {"channel": "4H-SiC", "host": "Si", "guest": "Sn", "share": 0.2, "nitrogen": 0}, "what": "one periodic stack of amorphous Si₀.₈Sn₀.₂O₂ and 4H-SiC(0001), with two interfaces", "formula": "Sn7C120H24O82Si148", "method": "Quenched from the melt with the learned potential PET-MAD, and partly relaxed in r²SCAN with the channel's inner planes held. The barriers use this stack's line-up, HSE06 edges for the channel, and dielectric-dependent PBE0 edges for the vibrating glass. The channel is two mirrored halves, whose backs are capped with hydrogen and face each other across a gap.", "check_against_measurements": {"summary": "Barriers for holes were compared with 18 photoemission values from three groups, mostly of simple oxides on GaN. A change of insulator within one group's values was 0.63 eV off, against 1.03 eV for predicting no change, but among the metal oxides alone it was hardly better than predicting no change. Barriers for electrons failed the same check (1.6 eV off, no better than no change), and oxynitrides, the interface's own dipole and the other properties are unchecked.", "properties": {"barrier for holes": {"bar": "missed, with an error in a change of 0.63 eV, where 0.5 was allowed and predicting no change gives 1.03", "least_change_taken_as_resolved": "0.65 eV"}}, "failed": {"barrier for electrons": "an error in a change of 1.63 eV, against a bar of 0.50 and 1.60 for predicting no change"}}, "known_limit": "Against 12 measured cases on GaN and SiC, ten of this method's conduction edges were within about 0.8 eV, as often high as low. MgO's was about 3 eV too low, and that of an oxide of Al and Ti 1.5 eV too high. So a change in the barrier for electrons between insulators was no better than predicting none.", "caveats": ["By our own rule, a cell is partly crystallised if its cations' strongest Bragg peak is over half a perfect crystal's. Glassy ones have 0.15 to 0.4 of it, and some lie between.", "The hybrid's gaps of these glasses can miss those of real films by about 2 eV either way. Silica's is 9.9 eV against a measured 8.9 (Afanas'ev and Stesmans, 2000), and MgO's barriers on GaN are 2.3 eV for holes and 0.1 for electrons, against a measured 1.2 and 2.8 (Supardan and colleagues, 2019)."], "against_photoemission": "This very pair wasn't compared. In the check's SiO₂ on 4H-SiC, the insulator's conduction edge over the channel's valence edge is 0.13 eV above one group's measured value, and the barrier for holes is 0.88 eV above one group's measured value. This design may miss by another amount.", "quench_ps": 13.8, "partly_crystallised": false, "strongest_bragg_peak_of_the_cations": 0.333, "barriers_ev": {"electrons": 0.763, "holes": 3.437}, "r2scan_gap_at_one_k_point_ev": 2.126, "largest_force_left_ev_angstrom": 0.15, "structure_from_learned_potential": {"lattice_angstrom": [[9.228, 5.328, 0.0], [-9.228, 5.328, 0.0], [0.0, 0.0, 46.234]], "sites_fractional": [["Si", 0.9996, 0.503, 0.5921], ["Si", 0.1672, 0.8334, 0.593], ["Si", 0.9994, 0.0009, 0.5924], ["Si", 0.1748, 0.3417, 0.5936], ["Si", 0.3352, 0.6655, 0.5926], ["Si", 0.3278, 0.1651, 0.5924], ["Si", 0.5028, 0.4982, 0.5929], ["Si", 0.6675, 0.8372, 0.5934], ["Si", 0.4998, 0.9992, 0.594], ["Si", 0.6667, 0.3373, 0.5927], ["Si", 0.8384, 0.6701, 0.5912], ["Si", 0.8354, 0.1701, 0.5929], ["C", 0.1696, 0.6677, 0.5791], ["C", 0.3336, 0.9997, 0.5799], ["C", 0.1644, 0.1703, 0.5792], ["C", 0.3391, 0.5032, 0.5788], ["C", 0.5002, 0.8334, 0.5796], ["C", 0.4981, 0.3316, 0.5788], ["C", 0.6685, 0.6691, 0.5803], ["C", 0.8329, 0.0016, 0.5791], ["C", 0.6668, 0.1685, 0.5803], ["C", 0.8334, 0.5009, 0.5779], ["C", 0.0038, 0.8373, 0.5783], ["C", 0.0039, 0.3373, 0.5802], ["Si", 0.1673, 0.667, 0.5383], ["Si", 0.3332, 0.9996, 0.5387], ["Si", 0.166, 0.1675, 0.5384], ["Si", 0.3344, 0.5004, 0.5381], ["Si", 0.4999, 0.8332, 0.5385], ["Si", 0.4995, 0.3329, 0.5383], ["Si", 0.6668, 0.6672, 0.5387], ["Si", 0.8331, 0.0001, 0.5384], ["Si", 0.6664, 0.1669, 0.5389], ["Si", 0.8332, 0.4999, 0.5378], ["Si", 0.001, 0.8343, 0.538], ["Si", 0.0008, 0.334, 0.5387], ["C", 0.1667, 0.5, 0.5248], ["C", 0.3333, 0.8333, 0.5248], ["C", 0.1667, 1.0, 0.5248], ["C", 0.3333, 0.3333, 0.5248], ["C", 0.5, 0.6667, 0.5248], ["C", 0.5, 0.1667, 0.5248], ["C", 0.6667, 0.5, 0.5248], ["C", 0.8333, 0.8333, 0.5248], ["C", 0.6667, 1.0, 0.5248], ["C", 0.8333, 0.3333, 0.5248], ["C", 0.0, 0.6667, 0.5248], ["C", 0.0, 0.1667, 0.5248], ["Si", 0.1667, 0.5, 0.4838], ["Si", 0.3333, 0.8333, 0.4838], ["Si", 0.1667, 1.0, 0.4838], ["Si", 0.3333, 0.3333, 0.4838], ["Si", 0.5, 0.6667, 0.4838], ["Si", 0.5, 0.1667, 0.4838], ["Si", 0.6667, 0.5, 0.4838], ["Si", 0.8333, 0.8333, 0.4838], ["Si", 0.6667, 1.0, 0.4838], ["Si", 0.8333, 0.3333, 0.4838], ["Si", 0.0, 0.6667, 0.4838], ["Si", 0.0, 0.1667, 0.4838], ["C", 0.1667, 0.6667, 0.4702], ["C", 0.3333, 0.0, 0.4702], ["C", 0.1667, 0.1667, 0.4702], ["C", 0.3333, 0.5, 0.4702], ["C", 0.5, 0.8333, 0.4702], ["C", 0.5, 0.3333, 0.4702], ["C", 0.6667, 0.6667, 0.4702], ["C", 0.8333, 0.0, 0.4702], ["C", 0.6667, 0.1667, 0.4702], ["C", 0.8333, 0.5, 0.4702], ["C", 0.0, 0.8333, 0.4702], ["C", 0.0, 0.3333, 0.4702], ["Si", 0.1667, 0.6667, 0.4293], ["Si", 0.3333, 0.0, 0.4293], ["Si", 0.1667, 0.1667, 0.4293], ["Si", 0.3333, 0.5, 0.4293], ["Si", 0.5, 0.8333, 0.4293], ["Si", 0.5, 0.3333, 0.4293], ["Si", 0.6667, 0.6667, 0.4293], ["Si", 0.8333, 0.0, 0.4293], ["Si", 0.6667, 0.1667, 0.4293], ["Si", 0.8333, 0.5, 0.4293], ["Si", 0.0, 0.8333, 0.4293], ["Si", 0.0, 0.3333, 0.4293], ["C", 1.0, 0.5, 0.4159], ["C", 0.1667, 0.8333, 0.4159], ["C", 0.0, 0.0, 0.4159], ["C", 0.1667, 0.3333, 0.4159], ["C", 0.3333, 0.6667, 0.4159], ["C", 0.3333, 0.1667, 0.4159], ["C", 0.5, 0.5, 0.4159], ["C", 0.6667, 0.8333, 0.4159], ["C", 0.5, 1.0, 0.4159], ["C", 0.6667, 0.3333, 0.4159], ["C", 0.8333, 0.6667, 0.4159], ["C", 0.8333, 0.1667, 0.4159], ["Si", 1.0, 0.5, 0.3749], ["Si", 0.1667, 0.8333, 0.3749], ["Si", 0.0, 0.0, 0.3749], ["Si", 0.1667, 0.3333, 0.3749], ["Si", 0.3333, 0.6667, 0.3749], ["Si", 0.3333, 0.1667, 0.3749], ["Si", 0.5, 0.5, 0.3749], ["Si", 0.6667, 0.8333, 0.3749], ["Si", 0.5, 1.0, 0.3749], ["Si", 0.6667, 0.3333, 0.3749], ["Si", 0.8333, 0.6667, 0.3749], ["Si", 0.8333, 0.1667, 0.3749], ["C", 0.1667, 0.6667, 0.3612], ["C", 0.3333, 0.0, 0.3612], ["C", 0.1667, 0.1667, 0.3612], ["C", 0.3333, 0.5, 0.3612], ["C", 0.5, 0.8333, 0.3612], ["C", 0.5, 0.3333, 0.3612], ["C", 0.6667, 0.6667, 0.3612], ["C", 0.8333, 0.0, 0.3612], ["C", 0.6667, 0.1667, 0.3612], ["C", 0.8333, 0.5, 0.3612], ["C", 0.0, 0.8333, 0.3612], ["C", 0.0, 0.3333, 0.3612], ["H", 0.1667, 0.6667, 0.3381], ["H", 0.3333, 0.0, 0.3381], ["H", 0.1667, 0.1667, 0.3381], ["H", 0.3333, 0.5, 0.3381], ["H", 0.5, 0.8333, 0.3381], ["H", 0.5, 0.3333, 0.3381], ["H", 0.6667, 0.6667, 0.3381], ["H", 0.8333, 0.0, 0.3381], ["H", 0.6667, 0.1667, 0.3381], ["H", 0.8333, 0.5, 0.3381], ["H", 0.0, 0.8333, 0.3381], ["H", 0.0, 0.3333, 0.3381], ["Si", 0.996, 0.5033, 0.9988], ["Si", 0.1647, 0.8379, 0.9997], ["Si", 0.9987, 0.0025, 0.0002], ["Si", 0.168, 0.3356, 0.9993], ["Si", 0.3405, 0.6788, 0.9981], ["Si", 0.3327, 0.1688, 0.0009], ["Si", 0.497, 0.4996, 0.9996], ["Si", 0.6686, 0.835, 0.0001], ["Si", 0.4999, 0.0008, 0.0009], ["Si", 0.666, 0.3383, 0.0011], ["Si", 0.8331, 0.6681, 0.001], ["Si", 0.8264, 0.1702, 0.9984], ["C", 0.1671, 0.6697, 0.0116], ["C", 0.3321, 0.0016, 0.0135], ["C", 0.1655, 0.1686, 0.014], ["C", 0.3329, 0.5058, 0.0126], ["C", 0.5037, 0.8366, 0.0143], ["C", 0.4988, 0.3355, 0.0143], ["C", 0.6649, 0.6664, 0.0131], ["C", 0.8323, 0.0048, 0.0129], ["C", 0.6642, 0.1703, 0.0139], ["C", 0.8336, 0.5028, 0.015], ["C", 0.9984, 0.8355, 0.0139], ["C", 0.9988, 0.3356, 0.0113], ["Si", 0.1668, 0.667, 0.0536], ["Si", 0.333, 0.0002, 0.0544], ["Si", 0.1664, 0.167, 0.0545], ["Si", 0.3334, 0.5015, 0.0539], ["Si", 0.5006, 0.8334, 0.0546], ["Si", 0.4999, 0.3338, 0.0547], ["Si", 0.6659, 0.6662, 0.0543], ["Si", 0.833, 0.0013, 0.0541], ["Si", 0.6664, 0.1672, 0.0545], ["Si", 0.8336, 0.5005, 0.055], ["Si", 0.9999, 0.8336, 0.0546], ["Si", 0.9998, 0.3336, 0.0536], ["C", 0.1667, 0.5, 0.068], ["C", 0.3333, 0.8333, 0.068], ["C", 0.1667, 1.0, 0.068], ["C", 0.3333, 0.3333, 0.068], ["C", 0.5, 0.6667, 0.068], ["C", 0.5, 0.1667, 0.068], ["C", 0.6667, 0.5, 0.068], ["C", 0.8333, 0.8333, 0.068], ["C", 0.6667, 1.0, 0.068], ["C", 0.8333, 0.3333, 0.068], ["C", 0.0, 0.6667, 0.068], ["C", 0.0, 0.1667, 0.068], ["Si", 0.1667, 0.5, 0.1089], ["Si", 0.3333, 0.8333, 0.1089], ["Si", 0.1667, 1.0, 0.1089], ["Si", 0.3333, 0.3333, 0.1089], ["Si", 0.5, 0.6667, 0.1089], ["Si", 0.5, 0.1667, 0.1089], ["Si", 0.6667, 0.5, 0.1089], ["Si", 0.8333, 0.8333, 0.1089], ["Si", 0.6667, 1.0, 0.1089], ["Si", 0.8333, 0.3333, 0.1089], ["Si", 0.0, 0.6667, 0.1089], ["Si", 0.0, 0.1667, 0.1089], ["C", 0.1667, 0.6667, 0.1226], ["C", 0.3333, 0.0, 0.1226], ["C", 0.1667, 0.1667, 0.1226], ["C", 0.3333, 0.5, 0.1226], ["C", 0.5, 0.8333, 0.1226], ["C", 0.5, 0.3333, 0.1226], ["C", 0.6667, 0.6667, 0.1226], ["C", 0.8333, 0.0, 0.1226], ["C", 0.6667, 0.1667, 0.1226], ["C", 0.8333, 0.5, 0.1226], ["C", 0.0, 0.8333, 0.1226], ["C", 0.0, 0.3333, 0.1226], ["Si", 0.1667, 0.6667, 0.1634], ["Si", 0.3333, 0.0, 0.1634], ["Si", 0.1667, 0.1667, 0.1634], ["Si", 0.3333, 0.5, 0.1634], ["Si", 0.5, 0.8333, 0.1634], ["Si", 0.5, 0.3333, 0.1634], ["Si", 0.6667, 0.6667, 0.1634], ["Si", 0.8333, 0.0, 0.1634], ["Si", 0.6667, 0.1667, 0.1634], ["Si", 0.8333, 0.5, 0.1634], ["Si", 0.0, 0.8333, 0.1634], ["Si", 0.0, 0.3333, 0.1634], ["C", 1.0, 0.5, 0.1769], ["C", 0.1667, 0.8333, 0.1769], ["C", 0.0, 0.0, 0.1769], ["C", 0.1667, 0.3333, 0.1769], ["C", 0.3333, 0.6667, 0.1769], ["C", 0.3333, 0.1667, 0.1769], ["C", 0.5, 0.5, 0.1769], ["C", 0.6667, 0.8333, 0.1769], ["C", 0.5, 1.0, 0.1769], ["C", 0.6667, 0.3333, 0.1769], ["C", 0.8333, 0.6667, 0.1769], ["C", 0.8333, 0.1667, 0.1769], ["Si", 1.0, 0.5, 0.2178], ["Si", 0.1667, 0.8333, 0.2178], ["Si", 0.0, 0.0, 0.2178], ["Si", 0.1667, 0.3333, 0.2178], ["Si", 0.3333, 0.6667, 0.2178], ["Si", 0.3333, 0.1667, 0.2178], ["Si", 0.5, 0.5, 0.2178], ["Si", 0.6667, 0.8333, 0.2178], ["Si", 0.5, 1.0, 0.2178], ["Si", 0.6667, 0.3333, 0.2178], ["Si", 0.8333, 0.6667, 0.2178], ["Si", 0.8333, 0.1667, 0.2178], ["C", 0.1667, 0.6667, 0.2315], ["C", 0.3333, 0.0, 0.2315], ["C", 0.1667, 0.1667, 0.2315], ["C", 0.3333, 0.5, 0.2315], ["C", 0.5, 0.8333, 0.2315], ["C", 0.5, 0.3333, 0.2315], ["C", 0.6667, 0.6667, 0.2315], ["C", 0.8333, 0.0, 0.2315], ["C", 0.6667, 0.1667, 0.2315], ["C", 0.8333, 0.5, 0.2315], ["C", 0.0, 0.8333, 0.2315], ["C", 0.0, 0.3333, 0.2315], ["H", 0.1667, 0.6667, 0.2546], ["H", 0.3333, 0.0, 0.2546], ["H", 0.1667, 0.1667, 0.2546], ["H", 0.3333, 0.5, 0.2546], ["H", 0.5, 0.8333, 0.2546], ["H", 0.5, 0.3333, 0.2546], ["H", 0.6667, 0.6667, 0.2546], ["H", 0.8333, 0.0, 0.2546], ["H", 0.6667, 0.1667, 0.2546], ["H", 0.8333, 0.5, 0.2546], ["H", 0.0, 0.8333, 0.2546], ["H", 0.0, 0.3333, 0.2546], ["O", 0.48, 0.2847, 0.6701], ["Sn", 0.7048, 0.9806, 0.7264], ["O", 0.2903, 0.5594, 0.8739], ["O", 0.4394, 0.7262, 0.9127], ["O", 0.0552, 0.176, 0.673], ["O", 0.5604, 0.7651, 0.8608], ["O", 0.0956, 0.3072, 0.8368], ["O", 0.9966, 0.5241, 0.6272], ["O", 0.7026, 0.9488, 0.6811], ["O", 0.6288, 0.9723, 0.9251], ["O", 0.9664, 0.8715, 0.7907], ["O", 0.5212, 0.5356, 0.8889], ["O", 0.4065, 0.1338, 0.7247], ["Si", 0.3321, 0.3263, 0.9516], ["O", 0.872, 0.847, 0.9023], ["Sn", 0.8373, 0.9266, 0.9372], ["O", 0.3327, 0.5368, 0.7547], ["O", 0.6927, 0.5514, 0.6697], ["Si", 0.8186, 0.5815, 0.6927], ["O", 0.6597, 0.9767, 0.7671], ["O", 0.1908, 0.3322, 0.964], ["Sn", 0.2462, 0.7001, 0.8917], ["O", 0.06, 0.6331, 0.8464], ["O", 0.4936, 0.985, 0.629], ["Si", 0.2866, 0.5107, 0.6538], ["Si", 0.0309, 0.9457, 0.8875], ["Si", 0.7959, 0.2933, 0.7146], ["O", 0.4674, 0.6404, 0.8073], ["O", 0.8617, 0.6746, 0.626], ["O", 0.5494, 0.3095, 0.8896], ["O", 0.6183, 0.7614, 0.7275], ["Si", 0.4619, 0.6451, 0.8841], ["Si", 0.1591, 0.2064, 0.8485], ["O", 0.8261, 0.6932, 0.7173], ["Si", 0.8169, 0.7295, 0.8001], ["O", 0.4601, 0.0511, 0.778], ["O", 0.3255, 0.299, 0.8604], ["Sn", 0.8604, 0.0323, 0.6516], ["O", 0.1527, 0.1089, 0.8214], ["Si", 0.9973, 0.6665, 0.6408], ["O", 0.3337, 0.1859, 0.9656], ["Si", 0.5828, 0.781, 0.8262], ["O", 0.8037, 0.1762, 0.9636], ["Si", 0.1502, 0.8107, 0.8449], ["O", 0.9212, 0.3973, 0.8159], ["O", 0.1385, 0.4774, 0.6712], ["O", 0.0907, 0.6954, 0.9151], ["Si", 0.4292, 0.359, 0.8885], ["O", 0.9157, 0.0937, 0.7346], ["Si", 0.0601, 0.3227, 0.688], ["O", 0.5514, 0.4998, 0.7272], ["Si", 0.7657, 0.1388, 0.9289], ["O", 0.5061, 0.4857, 0.6286], ["O", 0.672, 0.8276, 0.9646], ["Si", 0.3237, 0.9817, 0.7044], ["O", 0.9659, 0.5038, 0.9635], ["O", 0.346, 0.889, 0.9226], ["O", 0.043, 0.2767, 0.7806], ["O", 0.7241, 0.6629, 0.7708], ["Si", 0.4679, 0.8625, 0.9412], ["O", 0.225, 0.0658, 0.771], ["O", 0.8973, 0.1161, 0.9188], ["O", 0.9905, 0.9924, 0.6279], ["Sn", 0.2665, 0.1888, 0.666], ["Si", 0.5844, 0.416, 0.6497], ["O", 0.5626, 0.9186, 0.8177], ["Si", 0.6854, 0.6567, 0.7372], ["O", 0.0435, 0.857, 0.8605], ["O", 0.3668, 0.7161, 0.9633], ["O", 0.841, 0.1739, 0.6281], ["O", 0.342, 0.6554, 0.6293], ["Si", 0.0606, 0.3774, 0.8089], ["O", 0.7467, 0.2491, 0.9084], ["Sn", 0.3962, 0.5359, 0.7153], ["O", 0.8385, 0.6038, 0.8161], ["Si", 0.1811, 0.8567, 0.9304], ["O", 0.3293, 0.312, 0.9173], ["O", 0.792, 0.5042, 0.9174], ["O", 0.3038, 0.1506, 0.6265], ["O", 0.9725, 0.6536, 0.6752], ["O", 0.4988, 0.9906, 0.9663], ["Si", 0.9957, 0.2578, 0.7471], ["O", 0.9965, 0.9958, 0.9653], ["O", 0.1913, 0.8837, 0.8134], ["O", 0.6695, 0.8542, 0.6295], ["Si", 0.3406, 0.0363, 0.7542], ["O", 0.6572, 0.1351, 0.7175], ["Si", 0.5167, 0.938, 0.7849], ["O", 0.2099, 0.3741, 0.6285], ["O", 0.8961, 0.3332, 0.7436], ["O", 0.6668, 0.3601, 0.6276], ["O", 0.6815, 0.3632, 0.9659], ["O", 0.0643, 0.1008, 0.8748], ["Sn", 0.503, 0.8553, 0.6584], ["O", 0.4105, 0.9141, 0.6881], ["O", 0.8313, 0.654, 0.9652], ["O", 0.4163, 0.6506, 0.6772], ["Si", 0.1316, 0.9847, 0.7992], ["O", 0.2112, 0.0025, 0.6838], ["O", 0.7985, 0.431, 0.8626], ["Si", 0.722, 0.3735, 0.8938], ["O", 0.3784, 0.7831, 0.7757], ["O", 0.315, 0.3983, 0.6785], ["Si", 0.8209, 0.5063, 0.9514], ["O", 0.2947, 0.8519, 0.8628], ["O", 0.4751, 0.4731, 0.9642], ["Si", 0.8982, 0.5137, 0.8347], ["O", 0.891, 0.2748, 0.6883], ["O", 0.1593, 0.8493, 0.9646], ["O", 0.7375, 0.7911, 0.8207], ["O", 0.7757, 0.4282, 0.7073], ["O", 0.1262, 0.3445, 0.7213], ["O", 0.2554, 0.8855, 0.7345], ["Si", 0.3433, 0.6226, 0.7842], ["O", 0.1485, 0.969, 0.9131], ["O", 0.1451, 0.8074, 0.6285], ["O", 0.1913, 0.5372, 0.8012]]}, "structure_after_r2scan": {"lattice_angstrom": [[9.228, 5.328, 0.0], [-9.228, 5.328, 0.0], [0.0, 0.0, 46.234]], "sites_fractional": [["Si", 0.9996, 0.5005, 0.5919], ["Si", 0.1669, 0.8329, 0.5921], ["Si", 0.9962, 0.998, 0.5928], ["Si", 0.1743, 0.339, 0.5937], ["Si", 0.3317, 0.6645, 0.5918], ["Si", 0.3287, 0.1635, 0.5933], ["Si", 0.5057, 0.4967, 0.5931], ["Si", 0.6651, 0.8311, 0.5921], ["Si", 0.4996, 0.9962, 0.5945], ["Si", 0.6673, 0.3344, 0.5924], ["Si", 0.8387, 0.6682, 0.591], ["Si", 0.8339, 0.1652, 0.5933], ["C", 0.1677, 0.6659, 0.5785], ["C", 0.3345, 0.9992, 0.5802], ["C", 0.1644, 0.1679, 0.5799], ["C", 0.3393, 0.5018, 0.5796], ["C", 0.4979, 0.8307, 0.5792], ["C", 0.4982, 0.3293, 0.579], ["C", 0.6691, 0.6656, 0.5795], ["C", 0.8312, 0.9987, 0.5788], ["C", 0.6665, 0.1656, 0.5806], ["C", 0.8336, 0.4986, 0.578], ["C", 0.0029, 0.8362, 0.5782], ["C", 0.0032, 0.3342, 0.5806], ["Si", 0.167, 0.6667, 0.538], ["Si", 0.3337, 0.9999, 0.5388], ["Si", 0.1659, 0.1671, 0.5387], ["Si", 0.3347, 0.5002, 0.5384], ["Si", 0.4992, 0.8329, 0.5383], ["Si", 0.4994, 0.3324, 0.5384], ["Si", 0.6671, 0.6663, 0.5383], ["Si", 0.8329, 0.9998, 0.5383], ["Si", 0.6662, 0.1662, 0.5389], ["Si", 0.8332, 0.4995, 0.5378], ["Si", 0.0007, 0.8343, 0.5379], ["Si", 0.0006, 0.3333, 0.5388], ["C", 0.1667, 0.5, 0.5248], ["C", 0.3333, 0.8333, 0.5248], ["C", 0.1667, 1.0, 0.5248], ["C", 0.3333, 0.3333, 0.5248], ["C", 0.5, 0.6667, 0.5248], ["C", 0.5, 0.1667, 0.5248], ["C", 0.6667, 0.5, 0.5248], ["C", 0.8333, 0.8333, 0.5248], ["C", 0.6667, 1.0, 0.5248], ["C", 0.8333, 0.3333, 0.5248], ["C", 0.0, 0.6667, 0.5248], ["C", 0.0, 0.1667, 0.5248], ["Si", 0.1667, 0.5, 0.4838], ["Si", 0.3333, 0.8333, 0.4838], ["Si", 0.1667, 1.0, 0.4838], ["Si", 0.3333, 0.3333, 0.4838], ["Si", 0.5, 0.6667, 0.4838], ["Si", 0.5, 0.1667, 0.4838], ["Si", 0.6667, 0.5, 0.4838], ["Si", 0.8333, 0.8333, 0.4838], ["Si", 0.6667, 1.0, 0.4838], ["Si", 0.8333, 0.3333, 0.4838], ["Si", 0.0, 0.6667, 0.4838], ["Si", 0.0, 0.1667, 0.4838], ["C", 0.1667, 0.6667, 0.4702], ["C", 0.3333, 0.0, 0.4702], ["C", 0.1667, 0.1667, 0.4702], ["C", 0.3333, 0.5, 0.4702], ["C", 0.5, 0.8333, 0.4702], ["C", 0.5, 0.3333, 0.4702], ["C", 0.6667, 0.6667, 0.4702], ["C", 0.8333, 0.0, 0.4702], ["C", 0.6667, 0.1667, 0.4702], ["C", 0.8333, 0.5, 0.4702], ["C", 0.0, 0.8333, 0.4702], ["C", 0.0, 0.3333, 0.4702], ["Si", 0.1667, 0.6667, 0.4293], ["Si", 0.3333, 0.0, 0.4293], ["Si", 0.1667, 0.1667, 0.4293], ["Si", 0.3333, 0.5, 0.4293], ["Si", 0.5, 0.8333, 0.4293], ["Si", 0.5, 0.3333, 0.4293], ["Si", 0.6667, 0.6667, 0.4293], ["Si", 0.8333, 0.0, 0.4293], ["Si", 0.6667, 0.1667, 0.4293], ["Si", 0.8333, 0.5, 0.4293], ["Si", 0.0, 0.8333, 0.4293], ["Si", 0.0, 0.3333, 0.4293], ["C", 1.0, 0.5, 0.4159], ["C", 0.1667, 0.8333, 0.4159], ["C", 0.0, 0.0, 0.4159], ["C", 0.1667, 0.3333, 0.4159], ["C", 0.3333, 0.6667, 0.4159], ["C", 0.3333, 0.1667, 0.4159], ["C", 0.5, 0.5, 0.4159], ["C", 0.6667, 0.8333, 0.4159], ["C", 0.5, 1.0, 0.4159], ["C", 0.6667, 0.3333, 0.4159], ["C", 0.8333, 0.6667, 0.4159], ["C", 0.8333, 0.1667, 0.4159], ["Si", 1.0, 0.5, 0.3749], ["Si", 0.1667, 0.8333, 0.3749], ["Si", 0.0, 0.0, 0.3749], ["Si", 0.1667, 0.3333, 0.3749], ["Si", 0.3333, 0.6667, 0.3749], ["Si", 0.3333, 0.1667, 0.3749], ["Si", 0.5, 0.5, 0.3749], ["Si", 0.6667, 0.8333, 0.3749], ["Si", 0.5, 1.0, 0.3749], ["Si", 0.6667, 0.3333, 0.3749], ["Si", 0.8333, 0.6667, 0.3749], ["Si", 0.8333, 0.1667, 0.3749], ["C", 0.1667, 0.6667, 0.3612], ["C", 0.3333, 0.0, 0.3612], ["C", 0.1667, 0.1667, 0.3612], ["C", 0.3333, 0.5, 0.3612], ["C", 0.5, 0.8333, 0.3612], ["C", 0.5, 0.3333, 0.3612], ["C", 0.6667, 0.6667, 0.3612], ["C", 0.8333, 0.0, 0.3612], ["C", 0.6667, 0.1667, 0.3612], ["C", 0.8333, 0.5, 0.3612], ["C", 0.0, 0.8333, 0.3612], ["C", 0.0, 0.3333, 0.3612], ["H", 0.1667, 0.6667, 0.3381], ["H", 0.3333, 0.0, 0.3381], ["H", 0.1667, 0.1667, 0.3381], ["H", 0.3333, 0.5, 0.3381], ["H", 0.5, 0.8333, 0.3381], ["H", 0.5, 0.3333, 0.3381], ["H", 0.6667, 0.6667, 0.3381], ["H", 0.8333, 0.0, 0.3381], ["H", 0.6667, 0.1667, 0.3381], ["H", 0.8333, 0.5, 0.3381], ["H", 0.0, 0.8333, 0.3381], ["H", 0.0, 0.3333, 0.3381], ["Si", 0.9954, 0.5003, 0.9991], ["Si", 0.1646, 0.8348, 0.0001], ["Si", 0.9993, 0.9999, 0.0005], ["Si", 0.1676, 0.333, 0.9994], ["Si", 0.3402, 0.6751, 0.9983], ["Si", 0.3325, 0.1663, 0.0013], ["Si", 0.4964, 0.4967, 0.9997], ["Si", 0.6682, 0.8326, 0.0002], ["Si", 0.4992, 0.9983, 0.001], ["Si", 0.6653, 0.3354, 0.0013], ["Si", 0.8326, 0.6654, 0.001], ["Si", 0.8266, 0.1667, 0.9984], ["C", 0.167, 0.6669, 0.0116], ["C", 0.3319, 0.9994, 0.0136], ["C", 0.1652, 0.1664, 0.0141], ["C", 0.3326, 0.5034, 0.0127], ["C", 0.5033, 0.8343, 0.0144], ["C", 0.4988, 0.3332, 0.0144], ["C", 0.6647, 0.6641, 0.013], ["C", 0.8325, 0.0023, 0.0129], ["C", 0.6642, 0.1677, 0.0136], ["C", 0.8331, 0.5006, 0.015], ["C", 0.9983, 0.8327, 0.0139], ["C", 0.9985, 0.333, 0.0112], ["Si", 0.1667, 0.6663, 0.0536], ["Si", 0.3329, 1.0, 0.0545], ["Si", 0.1662, 0.1665, 0.0545], ["Si", 0.3332, 0.5011, 0.0539], ["Si", 0.5007, 0.8331, 0.0546], ["Si", 0.4999, 0.3334, 0.0548], ["Si", 0.6658, 0.6656, 0.0543], ["Si", 0.8329, 0.0008, 0.0541], ["Si", 0.6662, 0.1667, 0.0544], ["Si", 0.8334, 0.5002, 0.055], ["Si", 0.9997, 0.833, 0.0546], ["Si", 0.9997, 0.3331, 0.0535], ["C", 0.1667, 0.5, 0.068], ["C", 0.3333, 0.8333, 0.068], ["C", 0.1667, 1.0, 0.068], ["C", 0.3333, 0.3333, 0.068], ["C", 0.5, 0.6667, 0.068], ["C", 0.5, 0.1667, 0.068], ["C", 0.6667, 0.5, 0.068], ["C", 0.8333, 0.8333, 0.068], ["C", 0.6667, 1.0, 0.068], ["C", 0.8333, 0.3333, 0.068], ["C", 0.0, 0.6667, 0.068], ["C", 0.0, 0.1667, 0.068], ["Si", 0.1667, 0.5, 0.1089], ["Si", 0.3333, 0.8333, 0.1089], ["Si", 0.1667, 1.0, 0.1089], ["Si", 0.3333, 0.3333, 0.1089], ["Si", 0.5, 0.6667, 0.1089], ["Si", 0.5, 0.1667, 0.1089], ["Si", 0.6667, 0.5, 0.1089], ["Si", 0.8333, 0.8333, 0.1089], ["Si", 0.6667, 1.0, 0.1089], ["Si", 0.8333, 0.3333, 0.1089], ["Si", 0.0, 0.6667, 0.1089], ["Si", 0.0, 0.1667, 0.1089], ["C", 0.1667, 0.6667, 0.1226], ["C", 0.3333, 0.0, 0.1226], ["C", 0.1667, 0.1667, 0.1226], ["C", 0.3333, 0.5, 0.1226], ["C", 0.5, 0.8333, 0.1226], ["C", 0.5, 0.3333, 0.1226], ["C", 0.6667, 0.6667, 0.1226], ["C", 0.8333, 0.0, 0.1226], ["C", 0.6667, 0.1667, 0.1226], ["C", 0.8333, 0.5, 0.1226], ["C", 0.0, 0.8333, 0.1226], ["C", 0.0, 0.3333, 0.1226], ["Si", 0.1667, 0.6667, 0.1634], ["Si", 0.3333, 0.0, 0.1634], ["Si", 0.1667, 0.1667, 0.1634], ["Si", 0.3333, 0.5, 0.1634], ["Si", 0.5, 0.8333, 0.1634], ["Si", 0.5, 0.3333, 0.1634], ["Si", 0.6667, 0.6667, 0.1634], ["Si", 0.8333, 0.0, 0.1634], ["Si", 0.6667, 0.1667, 0.1634], ["Si", 0.8333, 0.5, 0.1634], ["Si", 0.0, 0.8333, 0.1634], ["Si", 0.0, 0.3333, 0.1634], ["C", 1.0, 0.5, 0.1769], ["C", 0.1667, 0.8333, 0.1769], ["C", 0.0, 0.0, 0.1769], ["C", 0.1667, 0.3333, 0.1769], ["C", 0.3333, 0.6667, 0.1769], ["C", 0.3333, 0.1667, 0.1769], ["C", 0.5, 0.5, 0.1769], ["C", 0.6667, 0.8333, 0.1769], ["C", 0.5, 1.0, 0.1769], ["C", 0.6667, 0.3333, 0.1769], ["C", 0.8333, 0.6667, 0.1769], ["C", 0.8333, 0.1667, 0.1769], ["Si", 1.0, 0.5, 0.2178], ["Si", 0.1667, 0.8333, 0.2178], ["Si", 0.0, 0.0, 0.2178], ["Si", 0.1667, 0.3333, 0.2178], ["Si", 0.3333, 0.6667, 0.2178], ["Si", 0.3333, 0.1667, 0.2178], ["Si", 0.5, 0.5, 0.2178], ["Si", 0.6667, 0.8333, 0.2178], ["Si", 0.5, 1.0, 0.2178], ["Si", 0.6667, 0.3333, 0.2178], ["Si", 0.8333, 0.6667, 0.2178], ["Si", 0.8333, 0.1667, 0.2178], ["C", 0.1667, 0.6667, 0.2315], ["C", 0.3333, 0.0, 0.2315], ["C", 0.1667, 0.1667, 0.2315], ["C", 0.3333, 0.5, 0.2315], ["C", 0.5, 0.8333, 0.2315], ["C", 0.5, 0.3333, 0.2315], ["C", 0.6667, 0.6667, 0.2315], ["C", 0.8333, 0.0, 0.2315], ["C", 0.6667, 0.1667, 0.2315], ["C", 0.8333, 0.5, 0.2315], ["C", 0.0, 0.8333, 0.2315], ["C", 0.0, 0.3333, 0.2315], ["H", 0.1667, 0.6667, 0.2546], ["H", 0.3333, 0.0, 0.2546], ["H", 0.1667, 0.1667, 0.2546], ["H", 0.3333, 0.5, 0.2546], ["H", 0.5, 0.8333, 0.2546], ["H", 0.5, 0.3333, 0.2546], ["H", 0.6667, 0.6667, 0.2546], ["H", 0.8333, 0.0, 0.2546], ["H", 0.6667, 0.1667, 0.2546], ["H", 0.8333, 0.5, 0.2546], ["H", 0.0, 0.8333, 0.2546], ["H", 0.0, 0.3333, 0.2546], ["O", 0.4948, 0.2936, 0.6716], ["Sn", 0.6754, 0.9344, 0.7208], ["O", 0.2767, 0.5308, 0.8772], ["O", 0.4439, 0.7156, 0.9118], ["O", 0.0825, 0.1379, 0.676], ["O", 0.5311, 0.7331, 0.8572], ["O", 0.0849, 0.2753, 0.8377], ["O", 0.0053, 0.5241, 0.6273], ["O", 0.7107, 0.9172, 0.6778], ["O", 0.624, 0.9656, 0.9248], ["O", 0.9609, 0.8542, 0.7946], ["O", 0.5204, 0.5207, 0.8876], ["O", 0.4124, 0.0966, 0.7244], ["Si", 0.3317, 0.3219, 0.9519], ["O", 0.8663, 0.8262, 0.9031], ["Sn", 0.8403, 0.9136, 0.9378], ["O", 0.3421, 0.5489, 0.7479], ["O", 0.7088, 0.5447, 0.6708], ["Si", 0.8387, 0.5589, 0.6913], ["O", 0.5693, 0.882, 0.7561], ["O", 0.1904, 0.3284, 0.9641], ["Sn", 0.2451, 0.6818, 0.894], ["O", 0.0612, 0.6073, 0.8447], ["O", 0.4936, 0.9759, 0.6297], ["Si", 0.2718, 0.5107, 0.6523], ["Si", 0.0236, 0.9174, 0.8874], ["Si", 0.811, 0.2574, 0.7084], ["O", 0.454, 0.605, 0.8034], ["O", 0.8643, 0.6697, 0.6259], ["O", 0.5485, 0.2947, 0.8905], ["O", 0.6349, 0.7196, 0.7212], ["Si", 0.4532, 0.6244, 0.8836], ["Si", 0.1579, 0.1822, 0.8486], ["O", 0.8439, 0.6434, 0.7206], ["Si", 0.8148, 0.704, 0.8012], ["O", 0.4439, 0.0157, 0.7788], ["O", 0.3217, 0.2785, 0.8613], ["Sn", 0.8863, 0.0554, 0.6553], ["O", 0.1667, 0.0973, 0.8204], ["Si", 0.0042, 0.668, 0.6399], ["O", 0.3334, 0.1822, 0.966], ["Si", 0.5677, 0.7426, 0.8232], ["O", 0.8048, 0.1677, 0.9634], ["Si", 0.1468, 0.7843, 0.8453], ["O", 0.9124, 0.367, 0.8167], ["O", 0.1529, 0.4484, 0.6782], ["O", 0.0884, 0.6784, 0.9165], ["Si", 0.4281, 0.3444, 0.8889], ["O", 0.8696, 0.028, 0.7382], ["Si", 0.1088, 0.2893, 0.6949], ["O", 0.5624, 0.4634, 0.7301], ["Si", 0.7663, 0.1269, 0.929], ["O", 0.517, 0.485, 0.6287], ["O", 0.6714, 0.825, 0.9644], ["Si", 0.3432, 0.9423, 0.7046], ["O", 0.9639, 0.4987, 0.9639], ["O", 0.343, 0.8742, 0.9229], ["O", 0.9777, 0.1991, 0.7844], ["O", 0.732, 0.6489, 0.7708], ["Si", 0.4692, 0.8567, 0.9419], ["O", 0.2097, 0.026, 0.769], ["O", 0.8939, 0.0984, 0.9186], ["O", 0.9815, 0.9873, 0.6279], ["Sn", 0.2877, 0.1606, 0.6694], ["Si", 0.5962, 0.4173, 0.6493], ["O", 0.5702, 0.8887, 0.8117], ["Si", 0.7004, 0.6216, 0.7372], ["O", 0.0344, 0.8224, 0.8614], ["O", 0.3689, 0.7089, 0.9632], ["O", 0.8371, 0.1651, 0.6286], ["O", 0.3251, 0.655, 0.6297], ["Si", 0.0367, 0.3262, 0.8088], ["O", 0.7532, 0.2422, 0.9089], ["Sn", 0.4306, 0.5228, 0.7135], ["O", 0.8382, 0.577, 0.8154], ["Si", 0.1788, 0.8416, 0.9311], ["O", 0.3296, 0.3048, 0.9176], ["O", 0.7907, 0.4951, 0.9174], ["O", 0.3097, 0.1561, 0.6276], ["O", 0.9911, 0.6578, 0.6743], ["O", 0.4955, 0.9839, 0.9664], ["Si", 0.9564, 0.1933, 0.7498], ["O", 0.999, 0.9923, 0.9655], ["O", 0.1896, 0.864, 0.8145], ["O", 0.6578, 0.8286, 0.6273], ["Si", 0.3311, 0.0011, 0.7536], ["O", 0.6621, 0.1077, 0.7075], ["Si", 0.4796, 0.8861, 0.7831], ["O", 0.206, 0.3728, 0.6296], ["O", 0.8732, 0.2825, 0.7412], ["O", 0.6709, 0.3535, 0.6275], ["O", 0.6801, 0.3596, 0.966], ["O", 0.0583, 0.0699, 0.8734], ["Sn", 0.5145, 0.8342, 0.6546], ["O", 0.4316, 0.8643, 0.6914], ["O", 0.8305, 0.6503, 0.9649], ["O", 0.4248, 0.6087, 0.6723], ["Si", 0.1304, 0.9628, 0.7998], ["O", 0.2512, 0.968, 0.68], ["O", 0.7978, 0.4162, 0.8631], ["Si", 0.7219, 0.3618, 0.8944], ["O", 0.3252, 0.7358, 0.7836], ["O", 0.2917, 0.3343, 0.6938], ["Si", 0.8198, 0.5012, 0.9516], ["O", 0.2896, 0.8268, 0.8638], ["O", 0.474, 0.4692, 0.9644], ["Si", 0.8968, 0.489, 0.8347], ["O", 0.9233, 0.2237, 0.6881], ["O", 0.1587, 0.8418, 0.965], ["O", 0.72, 0.745, 0.822], ["O", 0.8137, 0.3993, 0.6967], ["O", 0.1036, 0.2767, 0.7302], ["O", 0.2587, 0.8492, 0.7339], ["Si", 0.3242, 0.5838, 0.7812], ["O", 0.1434, 0.9494, 0.9129], ["O", 0.1483, 0.8094, 0.6275], ["O", 0.1729, 0.4618, 0.7941]]}, "definitions": "The barrier for holes is the channel's valence edge less the insulator's, and that for electrons is the insulator's conduction edge less the channel's. By our own rule, the glass's valence edge passes over one filled level for every 20 anions, which in oxides usually puts it 0.2 to 0.7 eV under the highest, and with nitrogen can put it further. Its conduction edge passes over up to as many empty levels that are spread over fewer than ten atoms.", "run_times": ["r²SCAN and HSE06 on the channel's crystal (8 atoms): 8 s on 16 vCPUs (Intel Xeon).", "melt, quench and vibrations of the glass with PET-MAD, 6 runs (120 atoms): 2,360 to 2,807 s each on 4 vCPUs (AMD EPYC).", "r²SCAN relaxation of the glass in the DFT code, 6 runs (120 atoms): 118 to 1,053 s each on 16 vCPUs (AMD EPYC, Intel Xeon).", "levels of the glass in the DFT code, once with HSE06 and twice with dielectric-dependent PBE0, 6 runs (120 atoms): 264 to 503 s each on 16 vCPUs (AMD EPYC, Intel Xeon).", "melt and quench of the insulator on the channel with PET-MAD, 10 runs (285 atoms): 731 to 1,757 s each on 16 vCPUs (AMD EPYC, Intel Xeon).", "r²SCAN relaxation of the stack in the DFT code, 10 runs (381 atoms): 177 to 493 s each on 16 vCPUs (AMD EPYC, Intel Xeon)."]}